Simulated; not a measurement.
{"material": "V₃Ir on Si(001)", "family": "metallic compounds on silicon and germanium", "design": {"semiconductor": "Si", "face": "(001)", "contact": "V3Ir"}, "name": "V₃Ir on Si(001)", "semiconductor": "Si", "semiconductor_face": "(001)", "contact": "V3Ir", "contact_structure": "relaxed from COD 1523683", "contact_space_group": "Pm-3n", "spin": "none, so any magnetic order is left out", "terminating_element": null, "segregated_element": null, "method": "Periodic cells of alternating semiconductor and contact, each with two interfaces and its own orientation of the contact, which takes the strain. The learned potential PET-MAD chose each cell's endings and arrangement. Our DFT code then relaxed all but the semiconductor's middle in r²SCAN (PAW, 480 eV). A barrier joins r²SCAN's Fermi level to the bulk's HSE06 band edges through the electrostatic potential in that middle, with spin–orbit coupling in the valence edge. It and the interface energy are means of the cell's two interfaces. The interface energy is against the bulk semiconductor and the strained contact, whose strain energy is the learned potential's, at the chemical potentials given, which are in the middle of any range that is left free, and against the pure element for any added atoms. That with no reservoir has each cell at the potentials that favour it least, of those that the two crystals allow. A relaxation has settled once its forces are under 0.12 eV/Å and the next step promises under 0.03 eV, or once they are under 0.35 eV/Å and two steps have gained under 0.03 eV.", "check_against_measurements": {"summary": "This method failed its comparison with measurements on such contacts. Against published barriers of 12 compound contacts on Si and Ge, half of them sputtered nitrides and most with one reading, it was 0.30 eV off (root mean square). The difference between two contacts was 0.36 eV off, which is worse than the 0.26 eV of predicting none, and had the right sign in only 7 of 18 pairs that differ by 0.2 eV or more. Three of the nitrides, including the worst miss, had an amorphous layer at the interface, which the calculation lacks, but it fails without them too. SiGe and interface energies are unchecked. So these values are this method's, and aren't known to be a real contact's.", "properties": {}}, "notes": ["with one cell, the barrier is that of the arrangement found, and another search could give a different one", "every interface is clean and at 0 K; the search lets the outer 3 to 4 Å of each crystal mix, which for a reactive metal can take up most or all of the contact, as that may be only 11 Å thick", "the search is short and can miss the lowest arrangement, and the barriers have no image lowering or band bending", "the k-mesh is shifted to leave out the zone's centre, so states at a band's very edge aren't sampled; a negative barrier means that the Fermi level lies in the band, and its size is rough", "VASP supplied the band edges' small steps from the k-mesh to the true extrema, and the spin–orbit shift"], "electron_barrier_eV": 0.58, "hole_barrier_eV": 0.53, "hse06_band_gap_eV": 1.12, "interface_energy_J_per_m2": 1.11, "interface_energy_with_no_reservoir_J_per_m2": 1.39, "values_are": "means over the cells", "cells_without_a_result": 0, "barrier_standard_error_eV": 0.14, "barrier_standard_error_is": "from the 0.14 eV by which such a contact's cells usually scatter", "chemical_potentials_against_the_elements_eV": {"Si": 0.0, "V": -0.38, "Ir": -1.13}, "cells": [{"contact_face": "(100)", "contact_strains_percent": [2.3, 2.3], "area_angstrom2": 118.4, "formula": "Ir30Si134V79", "electron_barrier_eV": 0.58, "hole_barrier_eV": 0.53, "interface_energy_J_per_m2": 1.11, "depth_of_the_deepest_atom_whose_bonding_differs_from_the_bulks_angstrom": 4.2, "k_mesh": [4, 4, 1], "largest_force_eV_per_angstrom": 0.2, "relaxation_settled": true, "thickest_mixed_layer_angstrom": 0.7, "contact_atoms": 109, "contact_atoms_over_3.6_angstrom_from_the_semiconductors": 57, "structure_from_the_learned_potential": {"lattice_angstrom": [[7.693, 7.693, 0.0], [-7.693, 7.693, 0.0], [0.387, -3.834, 34.922]], "species": ["V", "Ir", "Ir", "V", "Ir", "V", "Ir", "Ir", "V", "V", "V", "V", "V", "V", "V", "V", "V", "V", "V", "V", "Si", "Si", "V", "V", "V", "Ir", "V", "V", "Ir", "V", "Ir", "V", "V", "Ir", "Ir", "Si", "Si", "Si", "Si", "Si", "Si", "Si", "Si", "Si", "Si", "Si", "Si", "Si", "Si", "Si", "Si", "Si", "Si", "Si", "Si", "Si", "Si", "Si", "Si", "Si", "Si", "Si", "Si", "Si", "Si", "Si", "Si", "Si", "Si", "Si", "Si", "Si", "Si", "Si", "Si", "Si", "Si", "Si", "Si", "Si", "Si", "Si", "Si", "Si", "Si", "Si", "Si", "Si", "Si", "Si", "Si", "Si", "Si", "Si", "Si", "Si", "Si", "Si", "Si", "Si", "Si", "Si", "Si", "Si", "Si", "Si", "Si", "Si", "Si", "Si", "Si", "Si", "Si", "Si", "Si", "Si", "Si", "Si", "Si", "Si", "Si", "Si", "Si", "Si", "Si", "Si", "Si", "Si", "Si", "Si", "Si", "Si", "Si", "Si", "Si", "Si", "Si", "Si", "Si", "Si", "Si", "Si", "Si", "Si", "Si", "Si", "Si", "Si", "Si", "Si", "Si", "Si", "Si", "Si", "Si", "Si", "Si", "Si", "Si", "Si", "Si", "Si", "Si", "Ir", "V", "V", "Ir", "Ir", "Ir", "V", "V", "V", "Ir", "V", "Si", "Si", "Si", "Si", "V", "V", "V", "V", "V", "V", "V", "V", "Ir", "V", "V", "V", "V", "Ir", "V", "V", "Ir", "Ir", "V", "Ir", "V", "V", "V", "V", "V", "Ir", "Ir", "Ir", "Ir", "Ir", "V", "V", "V", "V", "V", "V", "V", "V", "V", "V", "V", "V", "V", "V", "V", "Ir", "Ir", "Ir", "Ir", "Ir", "V", "V", "V", "V", "V", "V", "V", "V", "V", "V", "V", "V", "V", "V", "V"], "cartesian_positions_angstrom": [[3.563, 8.664, -13.419], [3.925, 5.927, -13.373], [0.834, 12.048, -13.373], [0.486, 14.744, -13.369], [-0.685, 7.466, -13.34], [1.228, 9.396, -13.357], [-2.223, 2.859, -13.366], [-5.294, 8.962, -13.34], [5.852, 7.842, -13.352], [-0.3, 4.773, -13.317], [2.03, 4.014, -13.304], [-1.086, 10.158, -13.305], [-3.39, 10.901, -13.278], [-4.902, 6.302, -13.239], [-2.593, 5.533, -13.202], [0.094, 2.061, -12.321], [3.201, 11.345, -12.207], [-1.488, 12.87, -12.139], [-3.014, 8.117, -12.087], [1.6, 6.7, -12.04], [3.964, 7.303, -11.356], [-0.856, 6.249, -11.142], [1.09, 13.193, -11.108], [-4.986, 10.151, -11.093], [-0.24, 8.696, -11.077], [7.152, 7.523, -11.077], [0.437, 10.913, -11.039], [5.206, 9.377, -11.057], [2.407, 9.162, -10.998], [3.68, 4.879, -10.94], [0.876, 4.371, -10.951], [-1.764, 3.954, -11.0], [-5.724, 7.842, -10.918], [-2.219, 10.436, -10.879], [-3.969, 5.679, -10.666], [0.009, 2.138, -9.948], [3.618, 10.954, -9.803], [-3.47, 8.541, -9.736], [-1.112, 12.367, -9.682], [5.391, 6.698, -9.607], [2.06, 5.523, -9.106], [-2.158, 5.8, -9.054], [-3.776, 11.086, -9.084], [-5.634, 5.752, -8.886], [1.426, 9.498, -8.844], [-1.119, 9.606, -8.821], [-5.68, 9.585, -8.687], [-2.048, 2.157, -8.669], [-1.998, 7.695, -7.654], [2.001, 11.481, -7.554], [1.842, 7.515, -7.626], [-1.733, 11.481, -7.487], [5.634, 7.798, -7.506], [1.933, 3.886, -7.384], [-1.907, 4.061, -7.42], [-5.76, 7.619, -7.44], [-0.064, -0.015, -6.168], [-0.001, 3.868, -6.077], [3.854, 11.546, -6.099], [-3.827, 7.691, -6.122], [-3.756, 11.548, -6.116], [3.728, 7.688, -6.156], [-0.043, 7.649, -6.188], [0.124, 11.557, -6.08], [0.0, 1.923, -4.76], [0.0, 5.77, -4.76], [-3.846, 5.77, -4.76], [-3.846, 9.616, -4.76], [3.846, 5.77, -4.76], [3.846, 9.616, -4.76], [0.0, 9.616, -4.76], [0.0, 13.462, -4.76], [-5.77, 5.77, -3.4], [1.923, 1.923, -3.4], [-1.923, 1.923, -3.4], [-1.923, 5.77, -3.4], [-1.923, 9.616, -3.4], [5.77, 5.77, -3.4], [1.923, 5.77, -3.4], [1.923, 9.616, -3.4], [-5.77, 7.693, -2.04], [1.923, 3.846, -2.04], [-1.923, 3.846, -2.04], [-1.923, 7.693, -2.04], [-1.923, 11.539, -2.04], [5.77, 7.693, -2.04], [1.923, 7.693, -2.04], [1.923, 11.539, -2.04], [3.846, 11.539, -0.68], [-3.846, 7.693, -0.68], [0.0, 0.0, -0.68], [0.0, 3.846, -0.68], [0.0, 7.693, -0.68], [0.0, 11.539, -0.68], [3.846, 3.846, -0.68], [3.846, 7.693, -0.68], [-3.846, 5.77, 0.68], [-3.846, 9.616, 0.68], [0.0, 1.923, 0.68], [0.0, 5.77, 0.68], [0.0, 9.616, 0.68], [0.0, 13.462, 0.68], [3.846, 5.77, 0.68], [3.846, 9.616, 0.68], [-1.923, 1.923, 2.04], [-1.923, 5.77, 2.04], [1.923, 13.462, 2.04], [-5.77, 9.616, 2.04], [1.923, 5.77, 2.04], [1.923, 9.616, 2.04], [-1.923, 9.616, 2.04], [5.77, 5.77, 2.04], [-1.923, 3.846, 3.4], [-1.923, 7.693, 3.4], [-5.77, 7.693, 3.4], [1.923, 3.846, 3.4], [1.923, 7.693, 3.4], [1.923, 11.539, 3.4], [-1.923, 11.539, 3.4], [5.77, 7.693, 3.4], [0.0, 0.0, 4.76], [0.0, 3.846, 4.76], [-3.846, 3.846, 4.76], [-3.846, 7.693, 4.76], [3.846, 3.846, 4.76], [3.846, 7.693, 4.76], [0.0, 7.693, 4.76], [0.0, 11.539, 4.76], [-0.037, 1.92, 6.166], [0.017, 5.774, 6.166], [-3.877, 5.781, 6.113], [-3.913, 9.61, 6.129], [3.899, 5.779, 6.086], [3.856, 9.6, 6.122], [-0.021, 9.604, 6.078], [0.067, 13.472, 6.136], [-1.948, 9.588, 7.4], [1.9, 9.53, 7.412], [5.819, 5.794, 7.43], [2.032, 5.761, 7.475], [-1.99, 5.759, 7.476], [-1.964, 1.938, 7.567], [1.869, 1.966, 7.568], [-5.728, 5.809, 7.584], [-2.04, 11.535, 8.687], [1.963, 11.428, 8.755], [-1.93, 7.71, 8.819], [5.808, 7.646, 8.886], [1.906, 3.911, 8.912], [1.99, 7.67, 8.885], [-2.04, 3.891, 8.929], [-5.708, 7.769, 9.016], [-0.079, 11.281, 9.88], [0.015, 7.095, 10.042], [-0.092, 4.46, 10.125], [-3.818, 11.439, 10.234], [-3.695, 8.186, 10.304], [-0.003, 15.303, 10.332], [3.701, 11.361, 10.382], [4.314, 6.956, 10.616], [2.919, 8.888, 10.863], [-0.897, 9.372, 11.088], [0.547, 13.173, 11.169], [-3.261, 9.823, 11.99], [-5.411, 7.574, 12.023], [5.352, 9.35, 12.118], [0.977, 8.078, 12.126], [-4.901, 5.068, 12.177], [6.125, 6.681, 12.229], [-1.374, 11.704, 12.273], [0.843, 10.843, 12.341], [4.115, 4.995, 12.316], [-0.243, 3.62, 12.337], [-0.71, 6.129, 12.339], [-3.069, 6.923, 12.408], [0.086, 1.129, 12.454], [1.684, 5.552, 12.527], [3.211, 10.381, 12.734], [3.504, 7.583, 13.096], [2.068, 2.848, 13.234], [-2.632, 4.373, 13.314], [-1.126, 8.987, 13.482], [0.531, 13.633, 13.549], [-3.779, 8.632, 14.432], [6.252, 7.871, 14.516], [-2.972, 10.934, 14.52], [-6.423, 8.263, 14.531], [-4.518, 6.33, 14.55], [1.609, 9.373, 14.558], [5.493, 5.568, 14.573], [0.851, 7.073, 14.56], [-0.307, 11.31, 14.61], [-0.687, 2.449, 14.604], [0.093, 4.782, 14.606], [-1.854, 6.689, 14.604], [2.814, 5.171, 14.616], [2.371, 11.725, 14.656], [4.382, 9.747, 14.657], [3.542, 7.473, 15.65], [2.03, 2.856, 15.644], [0.476, 13.628, 15.753], [-1.078, 9.015, 15.729], [-2.604, 4.392, 15.708], [5.854, 6.72, 16.896], [-3.388, 9.781, 16.868], [-4.901, 5.178, 16.931], [1.247, 8.237, 16.899], [-0.291, 3.622, 16.923], [3.942, 4.779, 16.898], [-5.295, 7.874, 16.867], [0.87, 10.921, 16.928], [-0.691, 6.32, 16.898], [5.477, 9.386, 16.93], [-1.464, 11.706, 16.905], [-3.01, 7.106, 16.9], [3.16, 10.159, 16.938], [1.61, 5.554, 16.915], [0.097, 0.936, 16.904], [3.546, 7.469, 18.073], [2.002, 2.862, 18.077], [0.477, 13.638, 18.08], [-1.076, 9.002, 18.081], [-2.595, 4.401, 18.085], [2.767, 5.169, 19.231], [-6.442, 8.255, 19.255], [-0.303, 11.314, 19.239], [-1.848, 6.703, 19.269], [4.328, 9.786, 19.296], [6.246, 7.88, 19.264], [-2.992, 10.944, 19.22], [-4.52, 6.341, 19.264], [1.633, 9.403, 19.253], [0.074, 4.78, 19.277], [5.474, 5.551, 19.226], [-3.762, 8.633, 19.259], [2.409, 11.694, 19.264], [0.839, 7.079, 19.246], [-0.692, 2.464, 19.273], [3.555, 7.504, 20.418], [2.01, 2.865, 20.48], [0.475, 13.633, 20.398], [-1.07, 9.001, 20.458], [-2.615, 4.381, 20.493]]}, "structure_relaxed_in_r2scan": {"lattice_angstrom": [[7.693, 7.693, 0.0], [-7.693, 7.693, 0.0], [0.451, -3.946, 34.916]], "species": ["V", "Ir", "Ir", "V", "Ir", "V", "Ir", "Ir", "V", "V", "V", "V", "V", "V", "V", "V", "V", "V", "V", "V", "Si", "Si", "V", "V", "V", "Ir", "V", "V", "Ir", "V", "Ir", "V", "V", "Ir", "Ir", "Si", "Si", "Si", "Si", "Si", "Si", "Si", "Si", "Si", "Si", "Si", "Si", "Si", "Si", "Si", "Si", "Si", "Si", "Si", "Si", "Si", "Si", "Si", "Si", "Si", "Si", "Si", "Si", "Si", "Si", "Si", "Si", "Si", "Si", "Si", "Si", "Si", "Si", "Si", "Si", "Si", "Si", "Si", "Si", "Si", "Si", "Si", "Si", "Si", "Si", "Si", "Si", "Si", "Si", "Si", "Si", "Si", "Si", "Si", "Si", "Si", "Si", "Si", "Si", "Si", "Si", "Si", "Si", "Si", "Si", "Si", "Si", "Si", "Si", "Si", "Si", "Si", "Si", "Si", "Si", "Si", "Si", "Si", "Si", "Si", "Si", "Si", "Si", "Si", "Si", "Si", "Si", "Si", "Si", "Si", "Si", "Si", "Si", "Si", "Si", "Si", "Si", "Si", "Si", "Si", "Si", "Si", "Si", "Si", "Si", "Si", "Si", "Si", "Si", "Si", "Si", "Si", "Si", "Si", "Si", "Si", "Si", "Si", "Si", "Si", "Si", "Si", "Si", "Ir", "V", "V", "Ir", "Ir", "Ir", "V", "V", "V", "Ir", "V", "Si", "Si", "Si", "Si", "V", "V", "V", "V", "V", "V", "V", "V", "Ir", "V", "V", "V", "V", "Ir", "V", "V", "Ir", "Ir", "V", "Ir", "V", "V", "V", "V", "V", "Ir", "Ir", "Ir", "Ir", "Ir", "V", "V", "V", "V", "V", "V", "V", "V", "V", "V", "V", "V", "V", "V", "V", "Ir", "Ir", "Ir", "Ir", "Ir", "V", "V", "V", "V", "V", "V", "V", "V", "V", "V", "V", "V", "V", "V", "V"], "cartesian_positions_angstrom": [[3.545, 8.742, -13.378], [3.922, 6.05, -13.334], [0.802, 12.151, -13.34], [0.512, 14.846, -13.421], [-0.71, 7.553, -13.338], [1.201, 9.491, -13.364], [-2.226, 2.95, -13.337], [-5.292, 9.074, -13.339], [5.839, 7.937, -13.372], [-0.306, 4.894, -13.326], [2.023, 4.132, -13.333], [-1.099, 10.235, -13.329], [-3.4, 10.998, -13.272], [-4.906, 6.384, -13.255], [-2.606, 5.624, -13.238], [0.096, 2.213, -12.325], [3.189, 11.466, -12.234], [-1.535, 12.953, -12.11], [-3.078, 8.209, -12.175], [1.566, 6.734, -12.056], [3.781, 7.387, -11.2], [-0.828, 6.34, -11.128], [1.064, 13.356, -11.115], [-5.022, 10.247, -11.084], [-0.224, 8.783, -11.105], [7.155, 7.662, -11.182], [0.41, 11.056, -10.996], [5.172, 9.443, -11.042], [2.355, 9.33, -11.062], [3.673, 4.937, -10.94], [0.889, 4.442, -11.028], [-1.758, 4.053, -10.991], [-5.783, 7.937, -10.903], [-2.229, 10.408, -10.929], [-3.92, 5.826, -10.638], [0.051, 2.203, -9.948], [3.626, 11.066, -9.859], [-3.466, 8.443, -9.809], [-1.356, 12.332, -9.65], [5.493, 6.881, -9.697], [2.063, 5.442, -9.098], [-2.11, 5.874, -9.037], [-3.725, 11.12, -9.098], [-5.615, 5.71, -8.906], [1.366, 9.424, -8.884], [-1.129, 9.594, -8.835], [-5.592, 9.542, -8.676], [-1.992, 2.176, -8.672], [-1.934, 7.707, -7.591], [1.981, 11.436, -7.585], [1.848, 7.461, -7.626], [-1.812, 11.442, -7.455], [5.668, 7.814, -7.515], [1.942, 3.843, -7.351], [-1.914, 4.096, -7.44], [-5.757, 7.552, -7.437], [-0.05, -0.016, -6.164], [-0.018, 3.869, -6.078], [3.836, 11.549, -6.116], [-3.813, 7.688, -6.127], [-3.778, 11.544, -6.064], [3.747, 7.68, -6.174], [-0.009, 7.64, -6.164], [0.106, 11.555, -6.103], [0.0, 1.923, -4.76], [0.0, 5.77, -4.76], [-3.846, 5.77, -4.76], [-3.846, 9.616, -4.76], [3.846, 5.77, -4.76], [3.846, 9.616, -4.76], [0.0, 9.616, -4.76], [0.0, 13.462, -4.76], [-5.77, 5.77, -3.4], [1.923, 1.923, -3.4], [-1.923, 1.923, -3.4], [-1.923, 5.77, -3.4], [-1.923, 9.616, -3.4], [5.77, 5.77, -3.4], [1.923, 5.77, -3.4], [1.923, 9.616, -3.4], [-5.77, 7.693, -2.04], [1.923, 3.846, -2.04], [-1.923, 3.846, -2.04], [-1.923, 7.693, -2.04], [-1.923, 11.539, -2.04], [5.77, 7.693, -2.04], [1.923, 7.693, -2.04], [1.923, 11.539, -2.04], [3.846, 11.539, -0.68], [-3.846, 7.693, -0.68], [0.0, 0.0, -0.68], [0.0, 3.846, -0.68], [0.0, 7.693, -0.68], [0.0, 11.539, -0.68], [3.846, 3.846, -0.68], [3.846, 7.693, -0.68], [-3.846, 5.77, 0.68], [-3.846, 9.616, 0.68], [0.0, 1.923, 0.68], [0.0, 5.77, 0.68], [0.0, 9.616, 0.68], [0.0, 13.462, 0.68], [3.846, 5.77, 0.68], [3.846, 9.616, 0.68], [-1.923, 1.923, 2.04], [-1.923, 5.77, 2.04], [1.923, 13.462, 2.04], [-5.77, 9.616, 2.04], [1.923, 5.77, 2.04], [1.923, 9.616, 2.04], [-1.923, 9.616, 2.04], [5.77, 5.77, 2.04], [-1.923, 3.846, 3.4], [-1.923, 7.693, 3.4], [-5.77, 7.693, 3.4], [1.923, 3.846, 3.4], [1.923, 7.693, 3.4], [1.923, 11.539, 3.4], [-1.923, 11.539, 3.4], [5.77, 7.693, 3.4], [0.0, 0.0, 4.76], [0.0, 3.846, 4.76], [-3.846, 3.846, 4.76], [-3.846, 7.693, 4.76], [3.846, 3.846, 4.76], [3.846, 7.693, 4.76], [0.0, 7.693, 4.76], [0.0, 11.539, 4.76], [-0.031, 1.912, 6.167], [0.004, 5.776, 6.169], [-3.886, 5.783, 6.103], [-3.924, 9.614, 6.138], [3.889, 5.776, 6.078], [3.851, 9.605, 6.116], [-0.057, 9.616, 6.067], [0.073, 13.471, 6.137], [-1.968, 9.607, 7.423], [1.87, 9.585, 7.366], [5.815, 5.787, 7.412], [2.026, 5.772, 7.47], [-2.013, 5.756, 7.47], [-1.967, 1.936, 7.554], [1.867, 1.97, 7.595], [-5.723, 5.836, 7.591], [-2.087, 11.558, 8.718], [1.95, 11.456, 8.74], [-1.936, 7.706, 8.812], [5.81, 7.641, 8.859], [1.867, 3.94, 8.927], [1.895, 7.72, 8.798], [-2.057, 3.88, 8.911], [-5.636, 7.776, 9.055], [-0.091, 11.302, 9.884], [-0.014, 7.091, 10.03], [-0.144, 4.49, 10.131], [-3.879, 11.473, 10.264], [-3.605, 8.195, 10.366], [0.01, 15.29, 10.298], [3.69, 11.263, 10.346], [4.476, 6.919, 10.688], [2.985, 8.78, 10.738], [-0.882, 9.399, 11.064], [0.586, 13.188, 11.19], [-3.243, 9.9, 12.028], [-5.309, 7.62, 12.02], [5.459, 9.34, 12.22], [0.994, 8.053, 12.118], [-4.896, 4.989, 12.198], [6.217, 6.702, 12.268], [-1.345, 11.749, 12.243], [0.814, 10.872, 12.372], [4.153, 4.991, 12.344], [-0.282, 3.603, 12.321], [-0.649, 6.148, 12.349], [-3.05, 6.733, 12.331], [0.186, 1.13, 12.433], [1.736, 5.502, 12.499], [3.201, 10.269, 12.68], [3.476, 7.579, 13.035], [2.098, 2.825, 13.204], [-2.579, 4.296, 13.205], [-1.101, 8.972, 13.43], [0.627, 13.61, 13.572], [-3.731, 8.585, 14.417], [6.322, 7.849, 14.541], [-2.937, 10.922, 14.501], [-6.357, 8.223, 14.529], [-4.442, 6.279, 14.531], [1.656, 9.349, 14.567], [5.554, 5.526, 14.573], [0.916, 7.058, 14.55], [-0.263, 11.28, 14.584], [-0.617, 2.424, 14.611], [0.164, 4.761, 14.583], [-1.81, 6.655, 14.538], [2.878, 5.17, 14.602], [2.448, 11.68, 14.644], [4.408, 9.716, 14.639], [3.593, 7.462, 15.64], [2.092, 2.854, 15.631], [0.533, 13.606, 15.774], [-1.05, 8.98, 15.719], [-2.549, 4.36, 15.674], [5.904, 6.698, 16.904], [-3.342, 9.76, 16.872], [-4.849, 5.142, 16.92], [1.284, 8.215, 16.893], [-0.238, 3.607, 16.905], [3.99, 4.759, 16.889], [-5.231, 7.848, 16.862], [0.91, 10.889, 16.907], [-0.651, 6.295, 16.877], [5.524, 9.366, 16.915], [-1.429, 11.684, 16.89], [-2.962, 7.076, 16.877], [3.206, 10.134, 16.926], [1.66, 5.538, 16.895], [0.148, 0.931, 16.876], [3.593, 7.446, 18.047], [2.06, 2.849, 18.05], [0.524, 13.608, 18.08], [-1.025, 8.98, 18.076], [-2.549, 4.377, 18.048], [2.825, 5.15, 19.216], [-6.387, 8.24, 19.224], [-0.26, 11.29, 19.211], [-1.796, 6.69, 19.245], [4.37, 9.762, 19.272], [6.292, 7.863, 19.25], [-2.946, 10.919, 19.238], [-4.465, 6.316, 19.263], [1.679, 9.381, 19.253], [0.129, 4.75, 19.26], [5.51, 5.54, 19.238], [-3.706, 8.622, 19.254], [2.453, 11.676, 19.246], [0.889, 7.061, 19.242], [-0.638, 2.445, 19.249], [3.586, 7.476, 20.382], [2.044, 2.847, 20.436], [0.521, 13.627, 20.352], [-1.031, 8.985, 20.449], [-2.56, 4.358, 20.425]]}}], "notes_on_the_results": {"notes": ["the search could add or remove atoms at the chemical potentials given, as if from a reservoir, and the interface energy includes what that gained; had the two crystals been their only source, with pure elements left over, the same cells would give 1.39 J/m², or less if those elements reacted in turn"]}, "run_times": ["structure search with the learned potential PET-MAD, 2 runs (185 to 243 atoms): 1,246 to 1,793 s each on 16 vCPUs (AMD EPYC).", "r²SCAN relaxation in our DFT code (243 atoms): 692 s on 16 vCPUs (AMD EPYC).", "r²SCAN single point in our DFT code (243 atoms): 1,116 s on 60 vCPUs (AMD EPYC)."]}